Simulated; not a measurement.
{"formula": "Mn2SiO4", "space_group": "Pnma", "property": "relaxed structure and ground state", "method": {"name": "PBE", "program": "dft", "in_general": "The crystal is relaxed with density functional theory in a plane-wave PAW code, using PBE, a GGA functional, with spin. DFT starts from a learned potential's guess (PET-MAD or PET-OMat) where that lies near the starting structure, and from the starting structure too where the guess goes far. A few collinear magnetic orders are tried wherever a moment survives, and the relaxation keeps the starting symmetry unless such an order lowers it. All this is at 0 K, for perfectly ordered crystals, without zero-point energy, spin–orbit coupling, a Hubbard U or long-range dispersion forces."}, "caution": "Some of these results are doubtful; see the notes after them.", "values": {"volume_Å3_per_atom": 11.78, "density_g_per_cm3": 4.07, "formation_energy_eV_per_atom": -1.937, "band_gap_eV": 1.41, "least_direct_gap_eV": 1.41, "magnetic_order": "antiferromagnetic", "net_spin_moment_μB_per_formula_unit": 0.0, "largest_atomic_spin_moment_μB": 4.13}, "structure": {"cell": {"a": 10.634, "b": 6.291, "c": 4.93}, "sites": [["Mn", "4a", 0, 0, 0], ["Mn", "4c", 0.2168, 0.25, 0.4836], ["Si", "4c", 0.4032, 0.25, 0.926], ["O", "4c", 0.0477, 0.25, 0.7117], ["O", "4c", 0.4057, 0.25, 0.2578], ["O", "8d", 0.1641, 0.5395, 0.2853]], "relaxed_in": "PBE", "starting_structure": "a measured one from the Crystallography Open Database", "before_relaxation": {"space_group": "Pnma", "cell": {"a": 10.6, "b": 6.258, "c": 4.903}, "sites": [["Mn", "4a", 0, 0, 0], ["Mn", "4c", 0.2197, 0.25, 0.488], ["Si", "4c", 0.4034, 0.25, 0.9275], ["O", "4c", 0.044, 0.25, 0.711], ["O", "4c", 0.4069, 0.25, 0.2577], ["O", "8d", 0.1636, 0.5417, 0.2874]]}}, "measured": ["Measured at an unlisted temperature: a = 10.600 Å, b = 6.258 Å and c = 4.903 Å (Yamazaki and Toraya, Journal of Applied Crystallography, 1999; COD 9015849). The relaxed volume is 1.4% larger. In the measured cell, the relaxed fractional coordinates put every atom within 0.04 Å of its measured place."], "notes_on_the_results": {"notes": ["Relaxed Mn₂SiO₄: space group Pnma, 28 atoms in the primitive cell, 11.78 Å³ per atom, 4.07 g/cm³", "Neighbours: Mn1 has 6 O (2 at 2.18, 2 at 2.21 and 2 at 2.25 Å) [MnO₆ octahedron, angles 72 to 108°]. Mn2 has 6 O at 2.12 to 2.36 Å [MnO₆ octahedron, uneven bonds, angles 68 to 117°]. Si has 4 O (1 at 1.64, 2 at 1.66 and 1 at 1.68 Å) [SiO₄ tetrahedron, angles 103 to 115°]. O1 has 1 Si at 1.68 Å and 3 Mn (1 at 2.12 and 2 at 2.18 Å). O2 has 1 Si at 1.64 Å and 3 Mn (2 at 2.21 and 1 at 2.30 Å). O3 has 1 Si at 1.66 Å and 3 Mn (1 at 2.14, 1 at 2.25 and 1 at 2.36 Å). The shortest Mn–Si distance is 2.82 Å, Mn–Mn 3.15 Å and Si–Si 3.83 Å.", "Formation energy: −1.937 eV per atom, from α-Mn (space group I-43m, taken as ferrimagnetic, unlike the real metal), Si (space group Fd-3m) and O₂ molecules.", "Magnetism: antiferromagnetic, with no net moment. Spins are parallel out to 3.40 Å, and opposed in all of the Mn1–Mn2 pairs at 3.67 Å and in all at 3.78 Å. The spins form alternating (001) layers, 2.5 Å apart. The moments within atomic spheres, whose radii are about 0.4 of each atom's shortest bond and so grow with it, are Mn1 ±4.13, Mn2 ±4.08, O1 ±0.04, O2 ±0.08 μB.", "This is the lowest state found from 38 collinear starts. On the structure relaxed from parallel spins, rougher runs with fewer k-points give the states these energies in meV per Mn, by the share of pairs that are opposed: all of Mn1–Mn1 at 3.15 Å, half of Mn1–Mn2 at 3.71 Å, all of Mn1–Mn1 at 5.86 Å and all at 5.90 Å, −61; all of Mn1–Mn1 at 3.15 Å, half of Mn1–Mn2 at 3.71 Å, all of Mn1–Mn1 at 5.86 Å and none at 5.90 Å, −60; this order (none of Mn1–Mn1 at 3.15 Å and all of Mn1–Mn2 at 3.71 Å), −60; parallel, 0. With each relaxed and with the full k-points, this state lies 64 meV per Mn below parallel spins. The order that is lowest in the list has no final run to set against this one, so the pattern of the opposed spins is in doubt. The list leaves out further states, from −60 up.", "By our own fit to the orders' energies, the Mn1–Mn1 pairs at 3.15 Å favour opposed spins, yet this order has them parallel. So a non-collinear order, which this search leaves out, is likely to be lower.", "Band gap (PBE): 1.41 eV, direct, at Γ. The valence bands are as high at the zone-boundary point k = (0.5, 0, 0), to within 0.01 eV. Here k is in the reciprocal axes of the conventional cell."], "on_the_method": {"caveats": ["The order that is lowest in the list has no final run to set against this one, so the pattern of the opposed spins is in doubt."]}}, "run_times": {"this_calculation": ["The learned potential PET-OMat, first guess at the structure, which DFT may not use (28 atoms): 11 s on 4 vCPUs (Intel Xeon).", "PBE single point, 37 runs (spin-polarised): from 10 s (28 atoms, 16 k-points, light settings) to 41 s (56 atoms, 8 k-points, light settings) on 4 vCPUs (AMD EPYC), summing to 11 min.", "PBE single point, 6 runs (spin-polarised): from 9 s (56 atoms, 12 k-points, light settings) to 30 s (56 atoms, 8 k-points, light settings) on 16 vCPUs, summing to 1.9 min.", "PBE relaxation, 3 runs (28 atoms, spin-polarised): from 36 s (36 k-points, 7 steps) to 1.7 min (36 k-points, 10 steps) on 16 vCPUs, summing to 3.2 min.", "PBE single point with band energies, 2 runs (28 atoms, 120 k-points, spin-polarised): 21 s (bands at 35 k-points) and 31 s (bands at 89 k-points) on 16 vCPUs (AMD EPYC).", "Together these used 2.3 vCPU-hours."]}}